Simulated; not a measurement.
{"material": "amorphous Si₃N₄", "defect": "H in place of N", "method": "These results are calculated by density functional theory, in the hybrid HSE06 unless a key names another functional. The film is modelled by 6 periodic cells, with no surface, which were chosen from 32 for a low energy, a wide gap and few dangling bonds. First learned NEP potentials quenched them from the melt at about 20 K/ps and a chosen density, with springs against gas molecules, and the learned PET-MAD-S 1.6 annealed those. r²SCAN then aged each by keeping whichever of over 100 local disturbances lowered it, and r²SCAN+rVV10 relaxed it to zero stress. Plain r²SCAN then relaxed its atoms once more. Each site is a random N atom of a cell. The film only relaxes about the defect, and isn't melted or annealed with it, so an impurity that was there during growth may be bonded otherwise. Our plane-wave PAW DFT code relaxed each charge at fixed volume and spin, first in r²SCAN (500 eV) from distorted starts and from the neighbouring charges' structures, and then in HSE06 (450 eV) from the best of those, at Γ. Spin–orbit coupling and zero-point motion are left out. Charged cells have Kumagai and Oba's correction, and vertical levels that of Gake et al., both in our own code, with the film's dielectric constants from perturbation theory in r²SCAN, at Γ in one to three of its cells.", "known_error": "In our tests, mostly on vacancies, H and main-group guests in oxides and nitrides, a site's thermodynamic level in HSE06 moved by 0.05 eV in VASP at the same structures (root mean square), by 0.2 in a cell four times as large, and by 0.2 with 60% more starts, which moved a mean of six sites by 0.1. Most hardly moved, and a few by 1 eV or more. Those starts moved HSE06's vertical levels by 0.4 eV, and formation energies in both HSE06 and r²SCAN by 0.2, apart from two sites in Si₃N₄. Where we compared them, HSE06's gaps of such cells lay from about 1.5 eV under measured ones (SiO₂ and AlN) to about 1 over (Nb₂O₅), so whether a level near an edge is in a real film's gap isn't settled.", "check_against_measurements": "We found no measured level of an identified defect in an amorphous nitride. In HSE06, eleven vertical levels in amorphous oxides were 0.9 eV from measured absorption, photoemission and detrapping energies (root mean square), which misses our bar of 0.6, though an absorption also has the attraction that these leave out. The error in a change was 1.2 eV, against 2.1 for predicting none. HSE06's thermodynamic levels in two silicate glasses failed against redox potentials in melts: under 80% of pairs were in order, and changes were worse than predicting none. A melt compensates each charge and these cells don't, and the errors follow the defect's charge, by about 1 eV for each unit.", "warnings": ["Some of these results are doubtful; see the notes after them."], "definitions": "A level is the Fermi level at which two relaxed charges are equal in energy, whatever barrier lies between them. A vertical level keeps the atoms of its first charge, and has no attraction between electron and hole. Each method's edges are its own highest filled and lowest empty levels of the same cell with nothing added. They can be tail states, and they and the film's own traps can lie on the miscoordinated atoms that a fast quench leaves. U is the level at which a charge gains an electron less that at which it loses one. It is given only at sites where every carrier is on or beside the defect, so its mean needn't be the difference of the mean levels. A carrier counts as spread if under about half of it lies in a sphere of 15 atoms' volume. So small a cell can't hold a shallow, hydrogen-like state. A state with no unpaired electron is spin-restricted. Each method has its own state of each charge, which is the lowest that it found, except that one with a spread carrier has to be 0.7 eV lower to count, and one with a carrier trapped elsewhere 0.5 eV. Charges that weren't tried can be lower, as the film itself can trap further carriers. A bond is any contact within 0.45 Å of the covalent radii's sum that no third atom bridges at over 80°. Formation energies have the Fermi level at the method's own valence edge, and exchange atoms with H₂ molecules and N₂ molecules. They leave out what the glass itself gained, where undoing the defect shows a gain. An atom's spin or share is that in its Voronoi cell.", "charges_tried": ["+2", "+1", "0", "−1"], "site": "6 of 6", "place_angstrom": [10.99, 0.88, 2.86], "bonds_of_the_N_that_was_there_in_r2scan": "Si at 1.72, Si at 1.73, Si at 1.73 Å", "the_host_cells_atoms_by_number_of_bonds_in_r2scan": {"N": {"2": 1, "3": 60, "4": 3}, "Si": {"4": 46, "5": 2}}, "structure_before_relaxing_made_from_the_r2scan_host": {"lattice_angstrom": [[10.866, -0.088, 0.295], [-0.088, 10.494, 0.04], [0.295, 0.04, 10.724]], "positions_angstrom": {"N1": [0.56, 8.47, 8.02], "N2": [6.77, 1.31, 4.65], "N3": [5.46, 4.02, 6.15], "N4": [11.08, 0.32, 6.67], "N5": [6.6, 5.44, 7.87], "N6": [0.58, 2.93, 6.94], "N7": [1.44, 10.17, 0.39], "N8": [7.88, 6.0, 10.3], "N9": [8.5, 2.17, 2.71], "N10": [9.16, 0.1, 4.57], "N11": [7.4, 5.54, 5.11], "N12": [8.8, 4.0, 6.97], "N13": [10.14, 1.67, 0.5], "N14": [2.56, 9.46, 6.2], "N15": [0.53, 8.18, 5.36], "N16": [10.78, 8.97, 2.85], "N17": [2.85, 3.93, 5.92], "N18": [7.27, 5.29, 2.46], "N19": [3.77, 9.6, 8.88], "N20": [6.74, 8.08, 8.52], "N21": [9.9, 2.83, 4.82], "N22": [2.49, 5.02, 10.79], "N23": [3.82, 8.86, 0.98], "N24": [2.73, 0.16, 2.77], "N25": [8.17, 10.1, 2.03], "N26": [4.64, 6.51, 2.17], "N27": [5.17, 9.72, 3.69], "N28": [9.37, 2.07, 8.68], "N29": [5.74, 4.02, 1.01], "N30": [5.74, 1.39, 2.04], "N31": [5.2, 10.49, 7.02], "N32": [3.22, 2.82, 1.86], "N33": [2.08, 2.42, 10.16], "N34": [2.97, 1.57, 7.5], "N35": [4.16, 4.04, 8.75], "N36": [0.48, 3.46, 2.01], "N37": [0.36, 0.39, 8.91], "N38": [8.87, 3.8, 0.54], "N39": [10.94, 6.4, 10.22], "N40": [3.0, 8.14, 3.52], "N41": [2.31, 6.0, 8.01], "N42": [2.71, 6.46, 5.18], "N43": [4.73, 4.79, 3.91], "N44": [5.19, 7.09, 4.96], "N45": [8.89, 6.88, 6.83], "N46": [2.33, 7.55, 10.11], "N47": [9.02, 7.32, 1.6], "N48": [9.65, 6.61, 4.09], "N49": [7.03, 9.1, 5.88], "N50": [7.68, 1.71, 10.8], "N51": [6.64, 2.66, 8.36], "N52": [9.05, 9.47, 7.54], "N53": [0.88, 6.53, 1.98], "N54": [0.31, 5.39, 5.89], "N55": [9.08, 8.6, 9.98], "N56": [6.46, 8.27, 0.68], "N57": [6.57, 10.36, 9.38], "N58": [4.82, 1.87, 10.21], "N59": [4.96, 6.52, 9.99], "N60": [7.26, 7.85, 3.43], "N61": [4.25, 1.96, 4.33], "N62": [1.7, 2.18, 4.42], "N63": [8.2, 1.24, 6.52], "Si64": [0.89, 9.34, 6.56], "Si65": [2.95, 9.13, 10.43], "Si66": [10.32, 6.74, 5.67], "Si67": [1.88, 3.47, 0.88], "Si68": [6.73, 0.32, 6.06], "Si69": [2.07, 5.41, 6.33], "Si70": [3.76, 9.37, 2.68], "Si71": [5.75, 5.49, 5.22], "Si72": [10.85, 1.45, 8.01], "Si73": [4.27, 3.53, 5.05], "Si74": [6.41, 1.53, 9.67], "Si75": [9.79, 2.87, 1.7], "Si76": [5.62, 3.99, 7.84], "Si77": [1.17, 6.35, 0.41], "Si78": [3.48, 2.45, 9.13], "Si79": [1.11, 10.22, 2.11], "Si80": [9.62, 10.22, 3.07], "Si81": [3.46, 5.54, 9.41], "Si82": [9.39, 6.96, 10.65], "Si83": [1.24, 7.14, 8.8], "Si84": [5.44, 9.52, 8.44], "Si85": [6.53, 6.42, 9.26], "Si86": [8.01, 6.3, 3.68], "Si87": [8.48, 1.75, 4.43], "Si88": [5.54, 5.07, 2.37], "Si89": [2.92, 1.78, 3.28], "Si90": [7.44, 4.7, 0.83], "Si91": [7.69, 8.43, 1.91], "Si92": [6.12, 8.46, 4.52], "Si93": [4.84, 7.47, 0.77], "Si94": [11.19, 2.34, 3.77], "Si95": [7.95, 5.44, 6.74], "Si96": [9.18, 2.37, 10.31], "Si97": [10.43, 7.3, 2.68], "Si98": [4.79, 2.54, 1.08], "Si99": [10.35, 3.78, 6.24], "Si100": [3.87, 6.66, 3.83], "Si101": [8.17, 2.56, 7.61], "Si102": [7.41, 8.99, 9.97], "Si103": [7.93, 8.29, 7.11], "Si104": [7.45, 1.14, 1.7], "Si105": [10.16, 9.35, 8.9], "Si106": [2.25, 8.09, 5.03], "Si107": [3.48, 10.44, 7.3], "Si108": [5.49, 0.96, 3.66], "Si109": [2.04, 2.47, 6.17], "Si110": [0.99, 1.05, 10.33], "Si111": [9.46, 0.06, 6.2], "H112": [10.99, 0.88, 2.86]}}, "gap_in_hse06_ev": 3.91, "gap_in_r2scan_ev": 3.02, "levels": [{"charges": "+2/+1", "above_valence_edge_in_hse06_ev": 2.38, "below_conduction_edge_in_hse06_ev": 1.53, "above_valence_edge_in_r2scan_ev": 1.58, "notes_on_hse06": ["Here the spin changes on the atoms beside the H, and hardly on the H itself."]}, {"charges": "+1/0", "above_valence_edge_in_hse06_ev": 1.02, "below_conduction_edge_in_hse06_ev": 2.9, "above_valence_edge_in_r2scan_ev": 0.54, "notes_on_hse06": ["Here the spin changes on the atoms beside the H, and hardly on the H itself."]}, {"charges": "0/−1", "above_valence_edge_in_hse06_ev": 3.64, "below_conduction_edge_in_hse06_ev": 0.27, "above_valence_edge_in_r2scan_ev": 2.92, "notes_on_hse06": ["Here the spin changes on the atoms beside the H, and hardly on the H itself."]}, {"charges": "+2/0", "above_valence_edge_in_hse06_ev": 1.7, "below_conduction_edge_in_hse06_ev": 2.22, "above_valence_edge_in_r2scan_ev": 1.06}], "vertical_levels": [{"from_charge": "+1", "to_charge": "+2", "above_valence_edge_in_hse06_ev": 0.06, "below_conduction_edge_in_hse06_ev": 3.86}, {"from_charge": "+1", "to_charge": "0", "above_valence_edge_in_hse06_ev": 2.48, "below_conduction_edge_in_hse06_ev": 1.44}, {"from_charge": "−1", "to_charge": "0", "above_valence_edge_in_hse06_ev": 2.35, "below_conduction_edge_in_hse06_ev": 1.56}], "u_by_charge_in_hse06_ev": {"+1": -1.36, "0": 2.63}, "states_in_hse06": [{"charge": "+2", "unpaired_electrons": 0, "lowest_of_the_charges_tried_at_fermi_levels": "below 1.70 eV", "formation_energy_in_hse06_ev": -0.39, "formation_energy_in_r2scan_ev": 1.09, "correction_included_in_hse06_ev": 0.71, "bonds_of_the_added_H": "Si at 1.54, Si at 1.80 Å", "unpaired_electrons_tried_in_either_method": [0], "starts": {"HSE06": 1, "r²SCAN": 9}, "largest_force_ev_per_angstrom": 0.022, "relaxed_positions_of_atoms_that_moved_over_0.15_angstrom": {"N7": [1.47, 10.03, 0.24], "N9": [8.62, 1.9, 2.73], "N13": [10.16, 1.51, 0.63], "N16": [10.54, 9.41, 2.75], "N21": [9.82, 2.97, 4.85], "N22": [2.43, 5.12, 10.95], "N24": [2.58, 0.01, 2.67], "N25": [7.95, 10.08, 2.03], "N46": [2.47, 7.48, 9.96], "N53": [0.99, 7.59, 1.76], "Si65": [3.06, 9.1, 10.3], "Si77": [1.22, 6.58, 0.41], "Si79": [1.26, 9.44, 1.85], "Si80": [9.34, 10.59, 2.96], "Si87": [8.44, 1.8, 4.59], "Si89": [2.81, 1.64, 3.23], "Si94": [11.14, 2.48, 3.87], "Si97": [10.27, 7.68, 2.68], "H112": [10.86, 1.16, 3.14]}}, {"charge": "+1", "unpaired_electrons": 1, "carriers": "on or beside the defect", "formation_energy_in_hse06_ev": 1.99, "formation_energy_in_r2scan_ev": 2.67, "correction_included_in_hse06_ev": 0.14, "bonds_of_the_added_H": "Si at 1.49 Å", "atoms_with_most_spin": [{"atom": "Si94", "spin": 0.23, "from_the_added_atom_angstrom": 2.3, "bonds": "N at 1.67, N at 1.71, N at 1.75 Å"}, {"atom": "Si80", "spin": 0.19, "from_the_added_atom_angstrom": 2.5, "bonds": "N at 1.67, N at 1.71, N at 1.75 Å"}, {"atom": "H112", "spin": 0.12}, {"atom": "N9", "spin": 0.11, "from_the_added_atom_angstrom": 3.4, "bonds": "Si at 1.78, Si at 1.80, Si at 1.80 Å"}], "other_minima": [{"uncorrected_energy_over_this_in_hse06_ev": -0.28, "unpaired_electrons": 1, "carriers": "some trapped elsewhere in the film"}], "unpaired_electrons_tried_in_either_method": [1], "starts": {"HSE06": 2, "r²SCAN": 13}, "largest_force_ev_per_angstrom": 0.01, "relaxed_positions_of_atoms_that_moved_over_0.15_angstrom": {"N7": [1.5, 10.06, 0.23], "N10": [9.26, 0.23, 4.54], "N13": [10.11, 1.54, 0.6], "N16": [10.74, 9.27, 2.78], "N21": [9.81, 2.97, 4.86], "N46": [2.42, 7.43, 10.02], "N53": [0.89, 6.79, 1.95], "N62": [1.6, 2.07, 4.37], "Si65": [3.03, 9.03, 10.35], "Si79": [1.24, 10.22, 1.91], "Si80": [9.51, 10.44, 2.98], "Si94": [11.1, 2.46, 3.85], "Si97": [10.41, 7.5, 2.67], "H112": [11.68, 1.03, 2.16]}}, {"charge": "0", "unpaired_electrons": 0, "carriers": "on or beside the defect", "lowest_of_the_charges_tried_at_fermi_levels": "above 1.70 eV and below 3.64 eV", "formation_energy_in_hse06_ev": 3.0, "formation_energy_in_r2scan_ev": 3.21, "bonds_of_the_added_H": "Si at 1.50 Å", "shortest_new_or_shortened_unbridged_contacts_between_the_films_cations": ["Si80–Si94 at 2.56 Å"], "unpaired_electrons_tried_in_either_method": [0, 2], "starts": {"HSE06": 1, "r²SCAN": 20}, "largest_force_ev_per_angstrom": 0.03, "relaxed_positions_of_atoms_that_moved_over_0.15_angstrom": {"N7": [1.5, 9.97, 0.16], "N13": [10.09, 1.53, 0.59], "N16": [10.81, 9.29, 2.8], "N17": [2.77, 3.86, 5.81], "N36": [0.44, 3.32, 2.04], "N46": [2.45, 7.36, 9.99], "N53": [0.9, 6.8, 1.94], "N62": [1.6, 1.99, 4.36], "Si65": [3.04, 8.98, 10.32], "Si79": [1.28, 10.21, 1.84], "Si80": [9.66, 10.56, 3.04], "Si94": [11.02, 2.15, 3.77], "Si97": [10.43, 7.53, 2.68], "H112": [11.82, 1.05, 1.88]}}, {"charge": "−1", "unpaired_electrons": 1, "carriers": "on or beside the defect", "lowest_of_the_charges_tried_at_fermi_levels": "above 3.64 eV", "formation_energy_in_hse06_ev": 6.65, "formation_energy_in_r2scan_ev": 6.13, "correction_included_in_hse06_ev": 0.24, "bonds_of_the_added_H": "Si at 1.50, Si at 1.80 Å", "shortest_new_or_shortened_unbridged_contacts_between_the_films_cations": ["Si80–Si94 at 2.58 Å"], "atoms_with_most_spin": [{"atom": "Si89", "spin": 0.2, "from_the_added_atom_angstrom": 2.6, "bonds": "N at 1.74, N at 1.74, N at 1.77, N at 1.83 Å"}, {"atom": "Si94", "spin": 0.16, "from_the_added_atom_angstrom": 2.3, "bonds": "N at 1.74, N at 1.81, N at 1.87, Si at 2.58 Å"}], "other_minima": [{"uncorrected_energy_over_this_in_hse06_ev": -0.4, "unpaired_electrons": 1, "carriers": "some trapped elsewhere in the film"}], "unpaired_electrons_tried_in_either_method": [1], "starts": {"HSE06": 2, "r²SCAN": 24}, "largest_force_ev_per_angstrom": 0.041, "relaxed_positions_of_atoms_that_moved_over_0.15_angstrom": {"N7": [1.51, 9.95, 0.14], "N16": [10.82, 9.27, 2.78], "N19": [3.84, 9.49, 8.81], "N24": [2.8, 0.13, 2.62], "N46": [2.46, 7.35, 9.99], "N48": [9.66, 6.76, 4.06], "N53": [0.89, 6.78, 1.94], "N62": [1.63, 1.9, 4.57], "Si65": [3.05, 8.97, 10.31], "Si79": [1.27, 10.23, 1.81], "Si80": [9.68, 10.55, 3.02], "Si89": [2.75, 1.75, 3.24], "Si94": [11.18, 2.08, 3.75], "Si97": [10.44, 7.53, 2.67], "H112": [11.78, 1.05, 1.75]}}], "notes_on_the_results": {"warnings": ["In Si₃N₄, in both HSE06 and r²SCAN, a longer search lowered a few sites of defects in place of N by 2 eV or more, as the network rebonded about them, so these formation energies are the least settled."]}}